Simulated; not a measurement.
{"formula": "Sc2NiGe3", "space_group": "Cm", "property": "Bader charges", "method": {"name": "r²SCAN, with Bader's analysis of the density", "program": "our DFT code", "known_error": "In our tests on over 100 crystals, our DFT code's and VASP's mean charges of an element differed by 0.01 e in the median, and by about 0.3 e at most, in perchlorates, where our DFT code's match a calculation with all the electrons."}, "notes": ["Sites are numbered by element in the order of the structure's list, and are given only where an element's atoms differ by 0.05 e or more.", "A Bader charge is not an oxidation state: in a salt it's usually smaller, and in an alloy it also counts how the atoms share the space.", "Our own script averages the atoms' charges, and gives any maximum of the density on a bond between two like atoms of a non-metal or metalloid to those atoms.", "Electrons between the atoms, as in an electride, count as an atom's unless the density has a maximum there."], "structure": {"cell": {"a": 9.999, "b": 4.028, "c": 6.504, "beta": 129.9}, "sites": [["Sc", "2a", 0, 0, 0], ["Sc", "2a", 0.1248, 0, 0.6111], ["Ni", "2a", 0.3885, 0, 0.5576], ["Ge", "2a", 0.4017, 0, 0.2025], ["Ge", "2a", 0.6767, 0, 0.9438], ["Ge", "2a", 0.7436, 0, 0.4301]], "relaxed_in": "r²SCAN", "starting_structure": "a calculated one from the Alexandria database"}, "values": {"mean_charges_e": {"Sc": 1.5, "Ni": -0.67, "Ge": -0.77}, "charges_of_unlike_sites_e": {"Ge1": -0.81, "Ge2": -0.81, "Ge3": -0.7}, "mean_basin_volumes_Å3": {"Sc": 11.5, "Ni": 15.5, "Ge": 20.7}}, "ground_state": {"method": "r²SCAN", "program": "our DFT code", "energy_above_hull_meV_per_atom": 82, "magnetic_order": "none"}, "run_times": {"this_property": ["Our DFT code, r²SCAN single point with Bader charges (6 atoms, 1,008 k-points): 47 s on 4 vCPUs (AMD EPYC)."]}}